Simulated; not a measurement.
{"formula": "Na3Ca2RuO6", "space_group": "C2/m", "property": "electric field gradients and quadrupole couplings", "method": {"name": "r²SCAN", "program": "dft", "known_error": "In our tests on 74 crystals, none a known magnet or with a U, 83 quadrupole couplings lay typically 10% from the measured ones, but small ones can be far off, and in four salts with nearly degenerate d orbitals Fe's Mössbauer splittings were mostly 1.6 to 3 times too large."}, "notes": ["The gradients are for atoms at rest. Vzz is the tensor's principal value of largest size. A coupling is the size of eQVzz/h, for the isotope's tabulated quadrupole moment Q (Stone, IAEA, INDC(NDS)-0833, 2021). A site's number counts its element's sites in the structure's order.", "The gradients are those of the magnetic state, whose order, uneven filling of the orbitals or slight distortion can give a site a gradient or an asymmetry that the structure's symmetry forbids. Where it makes a site's atoms differ, the largest is given. An NQR line leaves out the hyperfine field of that order, which would split it.", "The remaining notes are on the crystal's structure and ground state.", "r²SCAN can choose the wrong magnetic order, or give one to a crystal that really has none."], "caution": "Some of these results are doubtful; see the notes after them.", "structure": {"cell": {"a": 5.664, "b": 9.817, "c": 5.734, "beta": 109.45}, "sites": [["Na", "2a", 0, 0, 0], ["Na", "4g", 0, 0.3407, 0], ["Ca", "4h", 0, 0.1672, 0.5], ["Ru", "2d", 0, 0.5, 0.5], ["O", "4i", 0.279, 0, 0.7058], ["O", "8j", 0.2156, 0.3551, 0.7132]], "relaxed_in": "r²SCAN", "starting_structure": "a calculated one from the Alexandria database"}, "values": {"sites": {"Na1": {"Vzz_1e21_V_per_m2": 1.9, "asymmetry": 0.94, "Vzz_axis": "at 89° to its shortest bond (to O)", "isotope": "23Na", "quadrupole_coupling_size_MHz": 4.77, "highest_NQR_line_MHz": 2.72}, "Na2": {"Vzz_1e21_V_per_m2": -1.27, "asymmetry": 0.05, "Vzz_axis": "at 66° to its shortest bond (to O)", "isotope": "23Na", "quadrupole_coupling_size_MHz": 3.2, "highest_NQR_line_MHz": 1.6}, "Ca": {"Vzz_1e21_V_per_m2": 2.86, "asymmetry": 0.19, "isotope": "43Ca", "quadrupole_coupling_size_MHz": 2.82, "highest_NQR_line_MHz": 0.601}, "Ru": {"Vzz_1e21_V_per_m2": -1.84, "asymmetry": 0.24, "isotope": "101Ru", "quadrupole_coupling_size_MHz": 20.5, "highest_NQR_line_MHz": 6.07}, "O1": {"Vzz_1e21_V_per_m2": 7.5, "asymmetry": 0.09, "isotope": "17O", "quadrupole_coupling_size_MHz": 4.64, "highest_NQR_line_MHz": 1.39}, "O2": {"Vzz_1e21_V_per_m2": 7.86, "asymmetry": 0.03, "isotope": "17O", "quadrupole_coupling_size_MHz": 4.86, "highest_NQR_line_MHz": 1.46}}}, "ground_state": {"method": "r²SCAN", "program": "dft", "energy_above_hull_meV_per_atom": 0, "magnetic_order": "antiferromagnetic"}, "notes_on_the_results": {"notes": ["Where the asymmetry is near 1, Vzz's sign and axis say little.", "The remaining notes are on the crystal's structure and ground state.", "Without a U, the gap in r²SCAN of a compound with moments on an open d shell can be several times too narrow.", "The ground state leaves out spin–orbit coupling, which is strong on Ru, and can change or remove the moments, and with them the order and any gap."]}, "run_times": {"this_property": ["r²SCAN single point with electric field gradients (24 atoms, 147 k-points, spin-polarised): 23 s on 16 vCPUs (AMD EPYC)."]}}